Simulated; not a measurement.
{"formula": "MgInVO4", "space_group": "P4_122", "property": "refractive index and optical absorption", "method": {"name": "r²SCAN+U by independent particles, moved to HSE06's gap, without excitons, local fields, phonons or spin–orbit coupling", "program": "dft", "known_error": "We have no test on magnets, and in our tests on 54 other crystals with direct gaps over 1.2 eV, it missed the refractive index measured below the gap by 3% on average."}, "notes": ["In a magnet one shift for all transitions is crude, and those within an ion's own shell, which colour many such crystals, are missing.", "Spin–orbit coupling, which is left out, may change the gap and this spectrum.", "HSE06 can hold up moments and open a false gap in a compound that is really a metal, as many with one d electron or a mixed valence are.", "The onsets share the error of HSE06's gap. In our tests on seven magnetic oxides of Ti or V, HSE06's gap was 0.9 to 2.2 eV wider than the measured one.", "The remaining notes are on the crystal's structure and ground state.", "In our tests on oxides, the gap in r²SCAN with a U missed measured ones by 0.5 eV on average, and was about as often too wide as too narrow.", "r²SCAN+U can choose the wrong magnetic order, or give one to a crystal that really has none."], "structure": {"cell": {"a": 6.079, "c": 8.731}, "sites": [["Mg", "4a", 0, 0.2499, 0], ["In", "4c", 0.2484, 0.2484, 0.375], ["V", "4b", 0.5, 0.2506, 0], ["O", "8d", 0.0281, 0.2583, 0.7604], ["O", "8d", 0.2572, 0.4765, 0.987]], "relaxed_in": "r²SCAN+U (U = 1 eV on V)", "starting_structure": "a calculated one from the Open Quantum Materials Database"}, "values": {"refractive_index_at_long_wavelengths": 1.99, "electronic_permittivity": 3.96, "refractive_index_at_589_nm": 2.06, "refractive_index_at_589_nm_by_polarisation": {"across c": 2.08, "along c": 2.01}, "birefringence_at_long_wavelengths": 0.061, "birefringence_at_589_nm": 0.072, "abbe_number": null, "onset_of_direct_absorption_at_1_per_μm_eV": 2.87, "onset_above_band_gap_eV": 0.46, "onset_of_direct_absorption_at_10_per_μm_eV": 4.53, "direct_absorption_at_589_nm_per_μm": 0, "efficiency_of_an_ideal_solar_cell_0.5_μm_thick_by_direct_absorption_percent": 6.0}, "ground_state": {"method": "r²SCAN+U", "program": "dft", "energy_above_hull_meV_per_atom": 21, "magnetic_order": "antiferromagnetic"}, "notes_on_the_results": {"notes": ["Every transition is moved up by 1.13 eV, which makes the least direct gap 2.48 eV, as in HSE06. The band gap in HSE06 is 2.41 eV, and without phonons nothing is absorbed between the two.", "The transition across r²SCAN+U's least direct gap, at Γ, is forbidden or nearly so: its Kane energy 2|p|²/m is under 0.01 eV. The first transition at that point whose mean Kane energy is 1 eV or more lies 2.07 eV higher.", "Direct absorption that is under 1 per μm, but can still matter in a thick piece, begins at the least direct gap of 2.48 eV.", "The polarisations' onsets lie close together: their spread, from where one reaches 1 per μm to where all do, is 0.02 eV.", "Up to 9 eV, the mean ε₂, smoothed by 0.1 eV, has peaks of 0.56 at 3.0 eV, 0.73 at 3.9 eV, 2.8 at 5.7 eV and 4.0 at 7.9 eV.", "The mean index rises by 0.0704 from 656 to 486 nm, for an Abbe number of 15.0, which doesn't count, since the crystal absorbs at or near those wavelengths.", "Sunlight (AM1.5G) offers 7.4 mA/cm² above the band gap of 2.41 eV, of which a film 500 nm thick on a mirror, with no reflection at its front, absorbs 3.1 by direct transitions. With only the radiative loss of a perfect absorber with that gap, a film's efficiency would be 6.0%."]}, "run_times": {"this_property": ["HSE06 single point with band energies (28 atoms, 32 k-points, bands at 2 k-points, spin-polarised): 2.3 min on 16 vCPUs (AMD EPYC).", "r²SCAN+U single point with independent-particle optics (28 atoms, 108 k-points, 215 bands, k·p interpolation between the k-points, spin-polarised): 96 s on 16 vCPUs (AMD EPYC).", "r²SCAN+U single point with independent-particle optics (28 atoms, 108 k-points, 1 k-point for the optics, 55 empty bands, spin-polarised): 1.7 min on 16 vCPUs (AMD EPYC).", "Together these used 89 vCPU-minutes."]}}